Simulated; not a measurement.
{"formula": "CsMgCrCl6", "space_group": "P312", "property": "Bader charges", "method": {"name": "r²SCAN+U+rVV10 (U = 1 eV on Cr), with Bader's analysis of the density", "program": "our DFT code", "known_error": "In our tests on over 100 crystals, our DFT code's and VASP's mean charges of an element differed by 0.01 e in the median, and by about 0.3 e at most, in perchlorates, where our DFT code's match a calculation with all the electrons."}, "notes": ["A Bader charge is not an oxidation state: in a salt it's usually smaller, and in an alloy it also counts how the atoms share the space.", "Our own script averages the atoms' charges, and gives any maximum of the density on a bond between two like atoms of a non-metal or metalloid to those atoms.", "The remaining notes are on the crystal's structure and ground state.", "In our tests on five chlorides and bromides, the gap in r²SCAN with a U was up to 1.5 eV too narrow.", "r²SCAN+U+rVV10 can choose the wrong magnetic order, or give one to a crystal that really has none."], "caution": "The crystal's structure or ground state is in some doubt; see the notes after the results.", "structure": {"cell": {"a": 6.27, "c": 7.805}, "sites": [["Cs", "1a", 0, 0, 0], ["Mg", "1d", "1/3", "2/3", 0.5], ["Cr", "1f", "2/3", "1/3", 0.5], ["Cl", "6l", 0.3721, 0.0153, 0.3246]], "relaxed_in": "r²SCAN+U+rVV10 (U = 1 eV on Cr)", "starting_structure": "a calculated one from the Alexandria database"}, "values": {"mean_charges_e": {"Cs": 0.9, "Mg": 1.74, "Cr": 1.68, "Cl": -0.72}, "mean_basin_volumes_Å3": {"Cs": 38.4, "Mg": 5.4, "Cr": 9.1, "Cl": 30.8}}, "ground_state": {"method": "r²SCAN+U+rVV10", "program": "our DFT code", "energy_above_hull_meV_per_atom": 37, "magnetic_order": "ferromagnetic", "kind_of_order_is_decided_in_this_method": false}, "notes_on_the_results": {"notes": ["The basins leave out 11% of the cell, where the density is under 0.001 electrons per bohr³.", "The remaining notes are on the crystal's structure and ground state.", "The magnetic order is undecided, since the lowest states are too close to rank with confidence."]}, "run_times": {"this_property": ["Our DFT code, r²SCAN+U+rVV10 single point with Bader charges (9 atoms, 192 k-points, spin-polarised): 22 s on 16 vCPUs (Intel Xeon)."]}}